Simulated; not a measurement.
{"formula": "Ni5Al2Ge", "space_group": "I4/mmm", "property": "relaxed structure and formation energy", "method": {"name": "r²SCAN", "program": "dft", "known_error": "On alloys and other crystals with few anions or none in our tests, it missed measured formation enthalpies by 0.05 eV per atom and volumes by 1.5% on average. Its competing phases and elements may have used any of our builds. Put on one zero, their energies agreed within 0.13 meV per atom in nine of ten, but about one magnetic run in fifty ended in another state."}, "notes": ["A learned potential took the relaxation's first steps, and DFT finished it. No distortion of lower symmetry was looked for, except any that an order of spins or orbitals brings, so the crystal may be unstable against one.", "The hull is built from a list of measured and predicted phases of these elements, in the same method. Most of those were relaxed by a learned potential and then loosely by DFT, which in a few left the potential's cell as it was.", "In our tests the cohesive energies of 22 transition metals missed by 0.4 eV per atom on average, and a compound carries its elements' errors in proportion.", "The states at the Fermi level are averaged over about 0.1 eV.", "A label such as Ni1 counts that element's sites, in the structure's order.", "The formation energy is relative to ferromagnetic fcc Ni, fcc Al and diamond Ge.", "Our list of phases has no other structure of this formula, so none was compared."], "structure": {"cell": {"a": 3.708, "c": 13.306}, "sites": [["Ni", "2a", 0, 0, 0], ["Ni", "8g", 0, 0.5, 0.1262], ["Al", "4e", 0, 0, 0.2462], ["Ge", "2b", 0, 0, 0.5]], "relaxed_in": "r²SCAN", "before_relaxation": {"source": "a calculated one from the Alexandria database", "space_group": "I4/mmm", "cell": {"a": 3.73, "c": 13.588}, "sites": [["Ni", "2a", 0, 0, 0], ["Ni", "8g", 0, 0.5, 0.1272], ["Al", "4e", 0, 0, 0.2464], ["Ge", "2b", 0, 0, 0.5]]}}, "values": {"formation_energy_eV_per_atom": -0.402, "energy_above_hull_meV_per_atom": 61, "cohesive_energy_eV_per_atom": 4.69, "band_gap_eV": 0.0, "states_at_fermi_level_per_eV_per_atom": 0.49, "unenhanced_sommerfeld_coefficient_mJ_per_K2_per_mol_of_atoms": 1.15, "density_g_per_cm3": 7.63, "volume_Å3_per_atom": 11.43, "magnetic_order": "none", "dimensions_of_bonding": 3, "is_polar": false, "nearest_neighbours_Å": {"Ni–Al": 2.45, "Ni–Ge": 2.5, "Ni–Ni": 2.5}, "neighbours": {"Ni1": "8 Ni at 2.50 Å and 4 Ge at 2.62 Å [cuboctahedron]", "Ni2": "4 Al (2 at 2.45 and 2 at 2.51 Å), 6 Ni (2 at 2.50 and 4 at 2.62 Å) and 2 Ge at 2.50 Å [cuboctahedron]", "Al": "8 Ni (4 at 2.45 and 4 at 2.51 Å) and 4 Al at 2.62 Å [cuboctahedron]", "Ge": "12 Ni (8 at 2.50 and 4 at 2.62 Å) [cuboctahedron]"}, "shortest_distances_of_other_pairs_Å": {"Al–Ge": 3.38, "Ge–Ge": 3.71}, "lowest_mixture_of_other_formulas": [{"formula": "Ni5Al3", "space_group": "Cmmm", "share_of_atoms": 0.667, "formation_energy_eV_per_atom": -0.559, "structure_is_from": "the Materials Project"}, {"formula": "Ni5Ge3", "space_group": "C2/c", "share_of_atoms": 0.333, "formation_energy_eV_per_atom": -0.27, "structure_is_from": "the Materials Project"}], "energy_above_that_mixture_meV_per_atom": 61}, "notes_on_the_results": {"notes": ["The relaxed crystal is itself among the listed phases, one from Alexandria.", "No lower state came from starting with parallel or opposed spins. The first, coarse run had moments, which died in the relaxation."]}, "run_times": {"relaxation_and_ground_state": ["The learned potential PET-OMat, first guess at the structure, which DFT may not use (8 atoms): 7 s on 4 vCPUs (Intel Xeon).", "r²SCAN single point, 11 runs: from 6 s (8 atoms, 392 k-points, light settings) to 21 s (16 atoms, 196 k-points, spin-polarised, light settings) on 4 vCPUs (AMD EPYC), summing to 2.4 min.", "r²SCAN single point (16 atoms, 200 k-points, spin-polarised, light settings): 11 s on 16 vCPUs (AMD EPYC).", "r²SCAN relaxation, 3 runs (8 atoms, 5 steps): from 8 s (400 k-points, spin-polarised) to 9 s (1,125 k-points) on 16 vCPUs (AMD EPYC), summing to 26 s.", "r²SCAN single point with band energies (8 atoms, 512 k-points, bands at 223 k-points): 21 s on 4 vCPUs (AMD EPYC).", "Together these used 21 vCPU-minutes."]}}